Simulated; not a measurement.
{"formula": "RbTl2BiBr6", "space_group": "R3", "property": "refractive index and optical absorption", "method": {"name": "r²SCAN+rVV10 by independent particles, moved to HSE06's gap, without excitons, local fields, phonons or spin–orbit coupling", "program": "dft", "known_error": "In our tests on 54 crystals with direct gaps over 1.2 eV, it missed the refractive index measured below the gap by 3% on average, while Abbe numbers were about a quarter too high, and absorption near the edge was often only half the measured."}, "notes": ["If p, d or f levels of Tl and Bi form a band edge, spin–orbit coupling mixes them, which can brighten a weak or forbidden transition, though not one that parity forbids.", "The onsets share the error of HSE06's gap. In our tests on ten halides of Tl or Pb, HSE06 without spin–orbit coupling missed the measured gap by 0.3 eV on average, either way.", "In our tests on five halides of Tl or Pb, HSE06's gap with the coupling was 0.4 to 1.0 eV narrower than the measured one.", "Coordinates of k are in the reciprocal axes of the conventional cell.", "The remaining notes are on the crystal's structure and ground state.", "Without spin–orbit coupling, the gap in r²SCAN+rVV10 of a compound of Pb, Bi or Po can be far wider than the real one, as it is in PbTe and Bi₂Te₃.", "With spin–orbit coupling a gap in r²SCAN+rVV10 is usually too narrow, so it needn't be nearer the real one than the gap without."], "caution": "Some of these results are doubtful; see the notes after them.", "values": {"refractive_index_at_long_wavelengths": 2.02, "electronic_permittivity": 4.08, "refractive_index_at_589_nm": 2.11, "refractive_index_at_589_nm_by_polarisation": {"across c": 2.12, "along c": 2.09}, "birefringence_at_long_wavelengths": 0.031, "birefringence_at_589_nm": 0.036, "abbe_number": 15, "onset_of_direct_absorption_at_1_per_μm_eV": 3.96, "onset_above_band_gap_eV": 0.02, "onset_of_direct_absorption_at_10_per_μm_eV": 4.25, "direct_absorption_at_589_nm_per_μm": 0, "efficiency_of_an_ideal_solar_cell_0.5_μm_thick_by_direct_absorption_percent": 0.0}, "structure": {"cell": {"a": 8.315, "c": 19.325}, "sites": [["Rb", "3a", 0, 0, 0], ["Tl", "3a", 0, 0, 0.2182], ["Tl", "3a", 0, 0, 0.7398], ["Bi", "3a", 0, 0, 0.5195], ["Br", "9b", -0.0051, 0.7302, 0.613], ["Br", "9b", 0.0653, 0.3501, 0.1086]], "relaxed_in": "r²SCAN+rVV10", "starting_structure": "a calculated one from the Alexandria database"}, "ground_state": {"method": "r²SCAN+rVV10", "program": "dft", "energy_above_hull_meV_per_atom": 61, "magnetic_order": "none"}, "notes_on_the_results": {"notes": ["Every transition is moved up by 0.45 eV, which makes the least direct gap 3.94 eV, as in HSE06. That is also its band gap.", "The transition across r²SCAN+rVV10's least direct gap, at the zone-boundary point k = (0, 0, 1.5), is weak: its Kane energy 2|p|²/m is 0.47 eV, as a mean over polarisations (0.00 across c and 1.4 along c). The first transition at that point whose mean Kane energy is 1 eV or more lies 0.76 eV higher.", "The polarisations' onsets lie close together: their spread, from where one reaches 1 per μm to where all do, is 0.05 eV.", "Up to 11 eV, the mean ε₂, smoothed by 0.1 eV, has peaks of 8.8 at 5.7 eV and 3.1 at 10.3 eV.", "Spin–orbit coupling, which is left out, narrows the least direct gap by 0.93 eV, and may move the onsets by as much. A solar cell's efficiency could be far from this one.", "The remaining notes are on the crystal's structure and ground state.", "The crystal's relaxation moved far from the starting structure."]}, "run_times": {"this_property": ["HSE06 single point with band energies (10 atoms, 16 k-points, bands at 2 k-points): 30 s on 16 vCPUs (Intel Xeon).", "r²SCAN+rVV10 single point with independent-particle optics (10 atoms, 50 k-points, 111 bands, k·p interpolation between the k-points): 77 s on 4 vCPUs (Intel Xeon).", "r²SCAN+rVV10 single point with independent-particle optics (10 atoms, 50 k-points, 1 k-point for the optics, 26 empty bands): 61 s on 4 vCPUs (Intel Xeon).", "Together these used 17 vCPU-minutes."]}}